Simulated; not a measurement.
{"formula": "Fe2VSn", "space_group": "I4/mmm", "property": "relaxed structure and ground state", "method": {"name": "LAK", "program": "VASP 6.6.1", "in_general": "The crystal is relaxed with density functional theory in VASP, a plane-wave PAW code, using LAK, a meta-GGA functional, with spin. DFT starts from a learned potential's guess (PET-MAD or PET-OMat) where that lies near the starting structure, and from the starting structure too where the guess goes far. A few collinear magnetic orders are tried wherever a moment survives, and the relaxation keeps the starting symmetry unless such an order lowers it. All this is at 0 K, for perfectly ordered crystals, without zero-point energy, spin–orbit coupling, a Hubbard U or long-range dispersion forces. VASP gives the energies, forces and stresses, and our own optimiser moves the atoms and the cell, with the stress corrected for the finite cutoff."}, "structure": {"cell": {"a": 3.964, "c": 8.074}, "sites": [["Fe", "4d", 0, 0.5, 0.25], ["V", "2a", 0, 0, 0], ["Sn", "2b", 0, 0, 0.5]], "relaxed_in": "LAK", "starting_structure": "a measured one from the Crystallography Open Database", "before_relaxation": {"space_group": "Fm-3m", "cell": {"a": 5.959}, "sites": [["Fe", "8c", 0.25, 0.25, 0.25], ["V", "4a", 0, 0, 0], ["Sn", "4b", 0.5, 0.5, 0.5]]}}, "values": {"volume_Å3_per_atom": 15.86, "density_g_per_cm3": 7.36, "formation_energy_eV_per_atom": 0.199, "band_gap_eV": 0.0, "magnetic_order": "ferrimagnetic", "net_spin_moment_μB_per_formula_unit": 3.68, "largest_atomic_spin_moment_μB": 3.07}, "measured": ["The calculation began from the structure of COD 1523356 (Buschow et al., Journal of Magnetism and Magnetic Materials 38, 1, 1983)."], "notes_on_the_results": {"notes": ["Relaxed Fe₂VSn: space group I4/mmm, 4 atoms in the primitive cell, 15.86 Å³ per atom, 7.36 g/cm³", "The crystal began in space group Fm-3m with 4 atoms in the primitive cell, and lost some of that symmetry.", "Neighbours: Fe has 4 Fe at 2.80 Å, 4 V at 2.83 Å and 4 Sn at 2.83 Å [cuboctahedron]. V has 4 Sn at 2.80 Å and 8 Fe at 2.83 Å [cuboctahedron]. Sn has 4 V at 2.80 Å and 8 Fe at 2.83 Å [cuboctahedron]. The shortest V–V distance is 3.96 Å and Sn–Sn 3.96 Å.", "Formation energy: 0.199 eV per atom, from ferromagnetic bcc Fe (space group Im-3m), bcc V (space group Im-3m, antiferromagnetic in LAK, unlike the real metal) and grey Sn (space group Fd-3m).", "Magnetism: ferrimagnetic, with a net moment of 3.68 μB per formula unit (μ₀M = 0.676 T). Spins are parallel out to 2.80 Å, and opposed in all of the Fe–V pairs at 2.83 Å and in none of the Fe–Fe pairs at 3.96 Å. The moments within atomic spheres, whose radii are about 0.4 of each atom's shortest bond and so grow with it, are Fe 3.07, V −1.85 μB.", "This is the lowest state found from eight collinear starts (one more did not converge). On the structure to which parallel spins first relaxed, rougher runs with fewer k-points give the states these energies in meV per Fe or V atom, by the share of pairs that are opposed: half of Fe–V at 2.71 Å and 1/3 of Fe–Fe at 3.13 Å (0.5 μB on V), −26; this order (all of Fe–V at 2.71 Å and none of Fe–Fe at 3.13 Å), 0; all of Fe–Fe at 3.13 Å (no moment on V), +101. With each relaxed and with the full k-points, none of them lies lower. Some spins of a parallel start turned over by themselves, so there is no relaxed parallel state to compare with. The list leaves out further states, from +114 up.", "The state that parallel spins led to gains 64 meV per Fe or V atom by a distortion that changes the crystal's symmetry, to which an opposed order led.", "Band gap (LAK): none, so it is a metal. The density of states at the Fermi level, averaged over about 0.1 eV, is 0.58 per eV per atom. Its spin polarisation is 7%, in favour of the minority spin."]}, "run_times": {"this_calculation": ["VASP, LAK single point, 14 runs (light settings): from 74 s (4 atoms, 7×7×7 k-mesh, spin-polarised) to 45 min (8 atoms, 256 k-points, spin-polarised) on 4 vCPUs, summing to 2.6 h.", "VASP, LAK single point, 2 runs (spin-polarised): 5.0 min (4 atoms, 2,025 k-points) and 43 min (8 atoms, 384 k-points) on 16 vCPUs (AMD EPYC).", "The learned potential PET-OMat, finite-difference Hessian to precondition DFT's relaxation, 10 runs: from 6 s (4 atoms) to 10 s (8 atoms) on 4 vCPUs, summing to 80 s.", "VASP, LAK relaxation (4 atoms, 7×7×7 k-mesh, spin-polarised, 5 steps): 6.9 min on 4 vCPUs (AMD EPYC).", "VASP, LAK relaxation, 9 runs (spin-polarised): from 5.4 min (4 atoms, 12×12×12 k-mesh, 3 steps) to 2.3 h (8 atoms, 150 k-points, 15 steps) on 16 vCPUs, summing to 7.5 h.", "VASP, LAK single point, with its SCF unconverged, 2 runs (8 atoms, 256 k-points, spin-polarised, light settings): 3.0 to 3.2 h each on 4 vCPUs (AMD EPYC).", "VASP, check of an input that wasn't run, unfinished: 2 s on 4 vCPUs (AMD EPYC).", "VASP, LAK single point with band energies (4 atoms, 2,025 k-points, bands at 199 k-points, spin-polarised): 9.0 min on 16 vCPUs (AMD EPYC).", "Together these used 171 vCPU-hours."]}}